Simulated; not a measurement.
{"formula": "La2NiO4", "space_group": "P4_2/ncm", "property": "relaxed structure and formation energy", "method": {"name": "r²SCAN+U (U = 2.4 eV on Ni)", "program": "dft", "known_error": "On oxides and halides with a U in our tests, it missed measured formation enthalpies by 0.03 eV per atom and volumes by 1% on average. Its competing phases and elements may have used one too. Put on one zero, their energies agreed within 0.13 meV per atom in nine of ten, but about one magnetic run in fifty ended in another state."}, "notes": ["A learned potential took the relaxation's first steps, and DFT finished it. No distortion of lower symmetry was looked for, except any that an order of spins or orbitals brings, so the crystal may be unstable against one.", "The hull is built from a list of measured and predicted phases of these elements, in the same method. Most of those were relaxed by a learned potential and then loosely by DFT, which in a few left the potential's cell as it was.", "The energies of the metals with a U, and of O₂, F₂ and Cl₂, each have a shift that is fitted to measured formation enthalpies.", "A label such as O1 counts that element's sites, in the structure's order.", "The formation energy is relative to double hcp La, Ni's fitted energy and O₂'s fitted energy.", "In our tests on oxides of divalent Mn or Ni, the gap in r²SCAN with a U was mostly too narrow, by up to 1.8 eV.", "r²SCAN+U can choose the wrong magnetic order, or give one to a crystal that really has none."], "values": {"formation_energy_eV_per_atom": -3.037, "energy_above_hull_meV_per_atom": 10, "band_gap_eV": 2.53, "gap_is_direct": false, "least_direct_gap_eV": 2.98, "density_g_per_cm3": 6.95, "volume_Å3_per_atom": 13.67, "magnetic_order": "antiferromagnetic", "kind_of_order_is_decided_in_this_method": true, "net_moment_μB_per_formula_unit": 0.0, "dimensions_of_bonding": 3, "is_polar": false, "nearest_neighbours_Å": {"Ni–O": 1.96, "La–O": 2.34}, "neighbours": {"La": "9 O (7 at 2.34 to 2.70 and 2 at 3.10 Å)", "Ni": "6 O (2 at 1.96, 2 at 1.98 and 2 at 2.23 Å) [NiO₆ octahedron, uneven bonds]", "O1": "2 Ni at 1.96 Å (180° apart) and 4 La at 2.60 Å", "O2": "2 Ni at 1.98 Å (166° apart) and 4 La (2 at 2.51 and 2 at 2.70 Å)", "O3": "1 Ni at 2.23 Å and 5 La (1 at 2.34, 2 at 2.56 and 2 at 3.10 Å)"}, "shortest_distances_of_other_pairs_Å": {"La–Ni": 3.2, "La–La": 3.4, "Ni–Ni": 3.92}, "lowest_mixture_of_other_formulas": [{"formula": "La2O3", "space_group": "P-3m1", "share_of_atoms": 0.714, "formation_energy_eV_per_atom": -3.771, "structure_is_from": "the Materials Project"}, {"formula": "NiO", "space_group": "Fm-3m", "share_of_atoms": 0.286, "formation_energy_eV_per_atom": -1.234, "structure_is_from": "the Materials Project"}], "energy_above_that_mixture_meV_per_atom": 10}, "measured": ["Measured at an unlisted temperature: a = 5.499 Å and c = 12.505 Å (Rodriguez-Carvajal et al., Journal of Physics Condensed Matter, 1991; COD 1006043). The relaxed volume is 1.2% larger. In the measured cell, the relaxed fractional coordinates put every atom within 0.07 Å of its measured place.", "The measured magnetic order is antiferromagnetic, at 6 and 10 K, by inelastic neutron scattering, on a single crystal (Petsch et al., arXiv:2304.02546, 2023).", "The measured ordered moment of its Ni atoms is about 1.7 μB (quoted by Lewandowski et al., arXiv:2607.19217, 2026).", "A real order can be non-collinear, or repeat over a longer distance than any of the few arrangements that are calculated.", "An ordered moment that is measured by neutrons includes the orbital part, and in an antiferromagnet is lowered by zero-point fluctuations of the spins, while a calculated one is the spin within a sphere.", "Measured on La2NiO4 (K2NiF4 type): band gap 4.0 eV (stoichiometric).", "Measured on La2NiO4 (Cmce): band gap 4.0 eV (charge-transfer gap from optical and X-ray absorption spectra).", "Measured on La2NiO4 (Fmmm): density 7.02 g/cm³ (powder, 298 K, from literature cell parameters, X-ray density).", "Measured on La2NiO4 (Cmce): optical gap 4.0 eV (for charge-transfer excitations, at an unstated temperature).", "Measured: volume 13.51 Å³/atom (diffraction)."], "structure": {"origin_choice": 2, "cell": {"a": 5.549, "c": 12.434}, "sites": [["La", "8i", 0.0104, 0.0104, 0.1366], ["Ni", "4c", 0, 0, 0.5], ["O", "4a", 0.75, 0.25, 0], ["O", "4e", 0.25, 0.25, 0.4802], ["O", "8i", 0.0393, 0.0393, 0.6779]], "relaxed_in": "r²SCAN+U (U = 2.4 eV on Ni)", "before_relaxation": {"source": "a measured one from the Crystallography Open Database", "space_group": "P4_2/ncm", "origin_choice": 2, "cell": {"a": 5.499, "c": 12.505}, "sites": [["La", "8i", 0.0072, 0.0072, 0.1361], ["Ni", "4c", 0, 0, 0.5], ["O", "4a", 0.75, 0.25, 0], ["O", "4e", 0.25, 0.25, 0.4845], ["O", "8i", 0.0314, 0.0314, 0.6771]]}}, "notes_on_the_results": {"notes": ["Through its 9 O, La shares faces with 5 La and 4 Ni, edges with 4 La, and corners with 8 La and 1 Ni. Through its 6 O, Ni shares faces with 8 La, and corners with 2 La and 4 Ni (Ni–O–Ni 166 to 180°).", "Another structure of this formula, a measured one (COD 1006044) in space group Cmce, lies 1 meV per atom above the crystal, which counts as a tie, and has nearly the same volume.", "The relaxed crystal is itself among the listed phases, one from the Materials Project, and the Materials Project or the COD lists a sample in its space group.", "Occupations of the d shells' natural orbitals, out of 1 for each spin, with U = 2.4 eV on Ni: Ni, majority 0.99 × 5 and minority 0.99 × 3, 0.21, 0.14.", "The band gap is indirect, from X to Γ. The least direct gap lies at Γ."]}, "run_times": {"relaxation_and_ground_state": ["The learned potential PET-OMat, first guess at the structure, which DFT may not use (28 atoms): 8 s on 4 vCPUs (AMD EPYC).", "r²SCAN+U single point, 6 runs (28 atoms): from 16 s (32 k-points, light settings) to 37 s (32 k-points, spin-polarised, light settings) on 4 vCPUs (AMD EPYC), summing to 2.8 min.", "r²SCAN+U single point, 10 runs (spin-polarised): from 9 s (28 atoms, 32 k-points, light settings) to 31 s (28 atoms, 100 k-points) on 16 vCPUs (AMD EPYC), summing to 3.2 min.", "r²SCAN+U relaxation, 2 runs (28 atoms, 32 k-points, spin-polarised): 24 s (5 steps) and 29 s (7 steps) on 16 vCPUs.", "r²SCAN+U single point with band energies, 2 runs (28 atoms, 100 k-points, spin-polarised): 28 s (bands at 15 k-points) and 47 s (bands at 47 k-points) on 16 vCPUs (AMD EPYC).", "Together these used 98 vCPU-minutes."]}}